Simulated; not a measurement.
{"property": "formation energy and charge levels of a defect in a 2D semiconductor or insulator", "host": "monolayer h-BN (honeycomb)", "formula": "BN", "defect": "Mg on a site of B beside a vacancy on a site of N", "symbol": "Mg_B–v_N", "series": ["Atoms on a site of B, beside a vacancy on a site of N, in monolayer h-BN, with what is put in changing", "Monolayers with Mg on the site of a cation beside a vacancy on the site of an anion, with the host changing"], "method": "Plane-wave PAW DFT in our DFT code, on a free-standing monolayer that repeats only in its plane, with no symmetry and no vibrations. r²SCAN+rVV10 made 64 rough relaxations in a cell of 50 sites at one k-point, from different sites, remade bonds, random moves and net spins, and from the lowest neutral shapes among 120 relaxations in the learned potential PET-MAD and in another. r²SCAN+rVV10 relaxed the lowest few at each charge in the main cell of 162 sites at Γ, and HSE06, which has no dispersion here, relaxed the lowest few of those, and each charge's shape at the next. r²SCAN+rVV10 also tried HSE06's lowest. rev-vdW-DF2 relaxed only r²SCAN+rVV10's lowest, or failing that HSE06's. Each of these three functionals has its own lattice, which is held. Forces were brought under 0.025 eV/Å. The charges from −2 to +2 were tried. The screened hybrid is a single point on HSE06's structure. It is r²SCAN with a share of exact exchange that follows the sheet's calculated screening, from 18% at short range to 100% at long range. Spin–orbit coupling is only in the values that name it, which are single points with any moment along the normal. Each listed charge's lowest state in the main cell was tested by our DFT code's search for lower electronic states. A charged cell is corrected to a lone defect by our own form of the dielectric-slab correction (after Komsa and others, Phys. Rev. X 4, 031044), with r²SCAN+rVV10's static polarisabilities and the far atoms' potentials.", "lab_check_and_known_error": "This kind missed its lab check for levels, sites and ionisation energies, and passed it for the type of doping. The levels were measured by tunnelling in Mo and W dichalcogenides on substrates, while these sheets are free, and are themselves uncertain by 0.1 to 0.35 eV. With spin–orbit shifts added, HSE06's one-electron levels missed 21 measured depths by 0.30 eV on average (14% of the gap, against a mark of 10%), mostly by being shallower, and ordered 87% of clearly different pairs rightly. Its charge transition levels missed 12 by 0.29 eV (15%), the screened hybrid's by 0.27 (14%), and both ordered only 55% rightly. HSE06 had the measured type of doping in 24 of 26 cases, and the site, shape or spin in 10 of 14, some of them measured on thicker crystals, and two hosts' ionisation energies missed by 3% on average. Before doubtful measurements were set aside those were 25 of 29, 10 of 15 and, for three hosts, 6%. No formation energy was checked against a measurement. In r²SCAN+rVV10, and mostly in Mo and W dichalcogenides, a cell about twice as large moved formation energies and levels by 0.02 eV on average (under 1% of the mean energy or gap), though a shallow carrier's can move by 0.2. In that functional VASP repeated 49 formation energies to 0.02 eV on average (0.7% of their mean size), and 99 levels to under 0.01 eV (0.3% of the gap). In 59 cases from across this kind, a search with three times the starts found an HSE06 state that was over 0.1 eV lower (4% of a typical gap) at 10 of 195 charges, by up to 0.85 eV, though at none in a Mo or W dichalcogenide.", "definitions": "A defect counts as named while its guests stay near their sites and no other atom leaves its own by most of a bond. Other defects of the same atoms, such as swaps, weren't searched in full. Charge transition levels are thermodynamic, between the lowest shapes and spins found at each charge, and include the weakly screened energy of charging a sheet in vacuum. Of the band gaps, only the screened hybrid's and G₀W₀'s have that energy too, so a level just beyond another method's edge (a negative depth) can be inside a free sheet's gap. The screened hybrid's depths can be a few tenths of an eV too large, as its gap is mostly wider than G₀W₀'s and lacks spin–orbit coupling. A substrate or a dielectric would narrow the gap, and make donors and acceptors shallower. A carrier spreads over the cell if its mean weight on the outer half of the atoms is over 60% of that on all. A charge that is only such a carrier isn't counted, and a method that doesn't hold a charge has no value for its levels. A defect that is positive at mid-gap acts as a donor, and one that is negative as an acceptor, while a neutral one may still be a deep trap. There two charges are given where a level lies within 0.1 eV, and a neutral defect's spread carrier counts as given up. The screening length is 2π times the in-plane polarisability. One-electron levels are Kohn–Sham eigenvalues above that method's valence band, aligned by the far atoms with no charge correction. They're among the ten bands on either side of the last filled one, less those that spread over the cell. Without spin or spin–orbit coupling each holds two electrons. HSE06's solid reservoirs have r²SCAN+rVV10's cells, which are scaled to its own minimum unless they hold layers, chains or molecules. In a limit that is rich in one of the host's elements, the monolayer sets the other's, and no further compound is considered. A method in which the monolayer is unstable against its elements has no such limits. Heights count from the bent sheet, and nearest atoms are in Å from the defect's middle, with z along the normal. Moments are Hirshfeld's. A small v is a vacancy.", "notes": ["The bottom of this sheet's conduction band is a weakly bound state near the vacuum level, so depths from it are less sure.", "Mg_B–v_N(-1) bends or strains the whole cell, so its energy depends on the cell's size.", "At the charge +2, HSE06 didn't hold a further hole at the defect.", "In HSE06 the level to the charge -2 lies well inside the conduction band, and isn't listed."], "host_values": {"lattice_constants_Å": {"HSE06": [2.495], "r²SCAN+rVV10": [2.499], "rev-vdW-DF2": [2.509]}, "bonds_in_HSE06_Å": {"B–N": [1.44]}, "band_gap_eV": {"HSE06": 5.67, "screened hybrid": 7.72, "r²SCAN+rVV10": 5.21, "rev-vdW-DF2": 4.36, "r²SCAN+rVV10 with spin–orbit coupling": 5.21, "G₀W₀ from r²SCAN, on HSE06's structure": 7.34}, "valence_band_from_the_vacuum_eV": {"HSE06": -6.57, "screened hybrid": -7.85, "r²SCAN+rVV10": -6.04, "rev-vdW-DF2": -5.97, "r²SCAN+rVV10 with spin–orbit coupling": -6.04}, "static_screening_length_in_r²SCAN+rVV10_Å": 8.6, "formation_energy_eV_per_formula_unit": {"HSE06": -2.67, "r²SCAN+rVV10": -2.69, "rev-vdW-DF2": -2.55}}, "formation_energy_when_neutral_eV": {"caution": "Some of these results are doubtful; see the notes after them.", "from hcp Mg, α-B and N₂ gas": {"HSE06": 8.19, "r²SCAN+rVV10": 8.07, "rev-vdW-DF2": 7.7}, "on the two limits": "They are lower bounds, since a guest's own compounds with the host's elements may form first, which can raise them by several eV.", "B-rich, with Mg from hcp Mg": {"HSE06": 5.52, "r²SCAN+rVV10": 5.39, "rev-vdW-DF2": 5.15}, "N-rich, with Mg from hcp Mg": {"HSE06": 5.52, "r²SCAN+rVV10": 5.39, "rev-vdW-DF2": 5.15}, "notes_on_the_results": {"caution": ["The defect bends or strains the whole cell, so its energies depend on the cell's size, and a substrate would change them."]}}, "energy_to_part_it_into_its_two_neutral_defects_eV": {"HSE06": 5.98, "r²SCAN+rVV10": 5.59, "rev-vdW-DF2": 5.43}, "charge_with_the_Fermi_level_at_mid_gap": {"HSE06": "0", "screened hybrid": "0", "r²SCAN+rVV10": "0", "rev-vdW-DF2": "0"}, "charges_stable_within_the_gap": {"HSE06": [0, -1], "screened hybrid": [1, 0, -1]}, "charge_transition_levels": [{"transition": "(+1/0)", "from_the_vacuum_eV": {"HSE06": -6.69, "screened hybrid": -6.83, "r²SCAN+rVV10": -6.39, "rev-vdW-DF2": -6.38, "r²SCAN+rVV10 with spin–orbit coupling": -6.39}, "above_the_valence_band_eV": {"HSE06": -0.12, "screened hybrid": 1.01, "r²SCAN+rVV10": -0.35, "rev-vdW-DF2": -0.4, "r²SCAN+rVV10 with spin–orbit coupling": -0.35}, "below_the_conduction_band_eV": {"HSE06": 5.79, "screened hybrid": 6.71, "r²SCAN+rVV10": 5.55, "rev-vdW-DF2": 4.77, "r²SCAN+rVV10 with spin–orbit coupling": 5.55}}, {"transition": "(0/-1)", "from_the_vacuum_eV": {"HSE06": -2.1, "screened hybrid": -2.13, "r²SCAN+rVV10": -2.18, "rev-vdW-DF2": -2.38, "r²SCAN+rVV10 with spin–orbit coupling": -2.18}, "above_the_valence_band_eV": {"HSE06": 4.46, "screened hybrid": 5.72, "r²SCAN+rVV10": 3.86, "rev-vdW-DF2": 3.59, "r²SCAN+rVV10 with spin–orbit coupling": 3.86}, "below_the_conduction_band_eV": {"HSE06": 1.2, "screened hybrid": 2.0, "r²SCAN+rVV10": 1.35, "rev-vdW-DF2": 0.77, "r²SCAN+rVV10 with spin–orbit coupling": 1.35}}], "agreement_of_the_methods": "HSE06, r²SCAN+rVV10 and rev-vdW-DF2 agree on the sign of the formation energy from the elements, and span 0.49 eV, or 6% of the largest. HSE06, screened hybrid, r²SCAN+rVV10 and rev-vdW-DF2 agree on its charge at mid-gap. From the vacuum, the 4 functionals' (+1/0) levels span 0.45 eV, or 8% of HSE06's gap. From the vacuum, the 4 functionals' (0/-1) levels span 0.28 eV, or 5% of HSE06's gap.", "states": [{"charge": 1, "method": "HSE06", "net_spin_μB": 1, "structure": "One Mg lies 1.03 Å along the normal and 0.41 Å sideways from a site of B, with 2 N at 1.94 Å and 2 B at 2.46 Å. A site of N is empty, and around it B–B is 2.33 Å, against 2.50 Å in the perfect sheet. The two sites are 1.44 Å apart. The sheet bends by 0.4 Å across the cell.", "largest_moments_μB": ["N 0.36", "N 0.32"], "Bader_charges_e": ["Mg +1.67"], "one_electron_levels_in_the_gap_eV": {"HSE06": ["3.12: up, empty, 43% on B, 40% on Mg, 18% on N", "4.66: up, empty, 43% on B, 36% on Mg, 22% on N", "4.73: up, empty, 64% on B, 22% on N, 14% on Mg", "0.74: down, empty, 80% on N, 17% on B", "3.12: down, empty, 43% on B, 39% on Mg, 18% on N", "4.66: down, empty, 42% on B, 36% on Mg, 22% on N", "4.75: down, empty, 63% on B, 23% on N, 14% on Mg"], "r²SCAN+rVV10 with spin–orbit coupling": ["0.14: empty", "2.72 (×2): empty", "4.02 (×2): empty", "4.39 (×2): empty", "5.17 (×4): empty"]}, "charge_correction_eV": 0.93, "nearest_atoms": ["Mg 0.00 -0.20 1.41", "B -1.16 1.62 0.24", "B 1.16 1.62 0.24", "N 1.33 -1.41 0.68", "N -1.34 -1.42 0.69", "N -2.38 0.83 0.23", "N 2.38 0.83 0.23", "B 2.47 -0.65 0.31", "B -2.48 -0.64 0.31", "N -1.23 3.01 0.13", "N 1.22 3.02 0.13", "B 1.26 -2.82 0.45", "B -1.26 -2.83 0.46", "N 0.00 -3.53 0.41", "B 0.00 3.77 0.09"]}, {"charge": 0, "method": "HSE06", "net_spin_μB": 0, "structure": "One Mg lies 0.83 Å along the normal and 0.36 Å sideways from a site of B, with 2 N at 1.89 Å and 4 B at 2.45 (×2) and 2.70 (×2) Å. A site of N is empty, and around it B–B is 2.38 Å, against 2.50 Å in the perfect sheet. The two sites are 1.44 Å apart. The sheet bends by 0.7 Å across the cell.", "Bader_charges_e": ["Mg +1.66"], "one_electron_levels_in_the_gap_eV": {"HSE06": ["0.25: filled, 86% on N, 13% on B", "0.41: filled, 82% on N, 16% on B", "4.05: empty, 56% on B, 24% on Mg, 20% on N", "5.34: empty, 68% on B, 22% on N, 10% on Mg", "5.47: empty, 42% on B, 34% on N, 24% on Mg"], "r²SCAN+rVV10 with spin–orbit coupling": ["0.27 (×2): filled", "0.50 (×2): filled", "3.33 (×2): empty", "4.44 (×2): empty", "4.98 (×2): empty"]}, "nearest_atoms": ["Mg 0.00 -0.24 1.42", "B -1.19 1.62 0.36", "B 1.19 1.62 0.36", "N 1.43 -1.39 0.99", "N -1.43 -1.39 0.99", "N 2.41 0.84 0.39", "N -2.41 0.84 0.39", "N -1.23 3.02 0.20", "N 1.23 3.02 0.21", "B 2.51 -0.66 0.54", "B -2.51 -0.66 0.54", "B 1.29 -2.77 0.72", "B -1.29 -2.77 0.72", "B 0.00 3.76 0.16", "N 0.00 -3.48 0.71"]}, {"charge": -1, "method": "HSE06", "net_spin_μB": 1, "structure": "One Mg lies 1.08 Å along the normal and 0.38 Å sideways from a site of B, with 2 N at 1.94 Å and 2 B at 2.46 Å. A site of N is empty, and around it B–B is 2.08 Å, against 2.50 Å in the perfect sheet. The two sites are 1.44 Å apart. The sheet bends by 0.6 Å across the cell.", "largest_moments_μB": ["Mg 0.36", "B 0.18", "B 0.18"], "Bader_charges_e": ["Mg +1.41"], "one_electron_levels_in_the_gap_eV": {"HSE06": ["0.11: up, filled, 85% on N, 15% on B", "0.32: up, filled, 84% on N, 14% on B", "0.79: up, filled, 83% on N, 15% on B", "1.26: up, filled, 80% on N, 17% on B", "3.62: up, filled, 47% on B, 34% on Mg, 19% on N", "5.33: up, empty, 39% on B, 34% on Mg, 27% on N", "0.13: down, filled, 85% on N, 15% on B", "0.34: down, filled, 84% on N, 14% on B", "0.81: down, filled, 83% on N, 15% on B", "1.27: down, filled, 80% on N, 17% on B", "5.02: down, empty, 55% on B, 28% on Mg, 18% on N"], "r²SCAN+rVV10 with spin–orbit coupling": ["0.13 (×2): filled", "0.38 (×2): filled", "0.81 (×2): filled", "1.37 (×2): filled", "3.21: filled", "4.34: empty", "4.71: empty"]}, "charge_correction_eV": 0.9, "nearest_atoms": ["Mg 0.00 -0.22 1.59", "B 1.04 1.58 0.27", "B -1.04 1.58 0.28", "N 1.40 -1.39 0.92", "N -1.40 -1.39 0.94", "N 2.35 0.82 0.25", "N -2.35 0.82 0.28", "N 1.21 3.02 0.18", "N -1.21 3.02 0.19", "B 2.47 -0.65 0.43", "B -2.47 -0.65 0.46", "B 1.28 -2.76 0.67", "B -1.28 -2.76 0.69", "B 0.00 3.77 0.15", "N 0.00 -3.50 0.68"]}], "run_times": ["r²SCAN+rVV10 single point in our DFT code (50 atoms): 9 s on 4 vCPUs (AMD EPYC).", "r²SCAN+rVV10 rough relaxations of the search, up to eight in turn, in our DFT code, 14 runs (49 atoms): 29 to 1,504 s each on 4 vCPUs (AMD EPYC 9755).", "relaxations with a learned potential, and not DFT (49 atoms): 4 s on one shared H100.", "relaxations with the learned potential PET-MAD, and not DFT (49 atoms): 195 s on 16 vCPUs (AMD EPYC).", "r²SCAN+rVV10 single point in our DFT code, 6 runs (161 to 162 atoms): 28 to 653 s each on 16 vCPUs (AMD EPYC, AMD EPYC 9755, Intel Xeon 6975P-C).", "r²SCAN+rVV10 relaxation in our DFT code, 6 runs (161 atoms): 322 to 1,586 s each on 16 vCPUs (AMD EPYC 9755, Intel Xeon Platinum 8488C).", "HSE06 single point in our DFT code (162 atoms): 16 s on one H200.", "HSE06 relaxation in our DFT code, 10 runs (161 atoms): 14 to 32 s each on one H100.", "HSE06 search for a lower electronic state in our DFT code, 4 runs (161 atoms): 27 to 163 s each on one H100.", "r²SCAN+rVV10 search for a lower electronic state in our DFT code, 4 runs (161 atoms): 155 to 4,531 s each on 16 vCPUs (AMD EPYC 9755, Intel Xeon 6975P-C).", "screened hybrid single point in our DFT code (162 atoms): 33 s on one H200.", "screened hybrid single point with a search for a lower electronic state in our DFT code, 4 runs (161 atoms): 43 to 94 s each on one H100.", "rev-vdW-DF2 single point in our DFT code (162 atoms): 27 s on 16 vCPUs (AMD EPYC).", "rev-vdW-DF2 relaxation with a search for a lower electronic state in our DFT code, 4 runs (161 atoms): 167 to 1,309 s each on 16 vCPUs (AMD EPYC 9755, Intel Xeon 6975P-C).", "r²SCAN+rVV10 spin–orbit single point in our DFT code (162 atoms): 14 s on one H200.", "r²SCAN+rVV10 spin–orbit single point with a search for a lower electronic state in our DFT code, 4 runs (161 atoms): 12 to 30 s each on one H100."]}